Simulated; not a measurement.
{"formula": "Mn2Fe5", "space_group": "P-1", "property": "electric field gradients and quadrupole couplings", "method": {"name": "r²SCAN", "program": "dft", "known_error": "In our tests on 74 crystals, none a known magnet or with a U, 83 quadrupole couplings lay typically 10% from the measured ones, but small ones can be far off, and in four salts with nearly degenerate d orbitals Fe's Mössbauer splittings were mostly 1.6 to 3 times too large."}, "notes": ["The gradients are for atoms at rest. Vzz is the tensor's principal value of largest size. A coupling is the size of eQVzz/h, for the isotope's tabulated quadrupole moment Q (Stone, IAEA, INDC(NDS)-0833, 2021). A site's number counts its element's sites in the structure's order.", "The gradients are those of the magnetic state, whose order, uneven filling of the orbitals or slight distortion can give a site a gradient or an asymmetry that the structure's symmetry forbids. Where it makes a site's atoms differ, the largest is given. An NQR line leaves out the hyperfine field of that order, which would split it.", "The remaining notes are on the crystal's structure and ground state.", "r²SCAN puts the magnetic metals Cr, Fe and Co too low in energy beside many of their compounds, so one that has been made can seem unstable, most of all where that element is among its competing phases.", "r²SCAN can give a metal moments that are too large, or that the real one lacks, and can choose the wrong order."], "caution": "Some of these results are doubtful; see the notes after them.", "structure": {"cell": {"a": 4.758, "b": 6.108, "c": 6.366, "alpha": 89.97, "beta": 97.79, "gamma": 108.83}, "sites": [["Mn", "2i", 0.0047, 0.2529, 0.0025], ["Mn", "2i", 0.2876, 0.3182, 0.418], ["Fe", "2i", 0.1563, 0.5385, 0.7091], ["Fe", "2i", 0.1512, 0.0394, 0.7113], ["Fe", "2i", 0.2734, 0.8226, 0.425], ["Fe", "2i", 0.4427, 0.1034, 0.1412], ["Fe", "2i", 0.4465, 0.6202, 0.1423]], "relaxed_in": "r²SCAN", "starting_structure": "a calculated one from the Alexandria database"}, "values": {"sites": {"Mn1": {"Vzz_1e21_V_per_m2": -1.11, "asymmetry": 0.73, "Vzz_axis": "towards a neighbouring Fe", "isotope": "55Mn", "quadrupole_coupling_size_MHz": 8.89, "highest_NQR_line_MHz": 2.46}, "Mn2": {"Vzz_1e21_V_per_m2": 1.96, "asymmetry": 0.75, "Vzz_axis": "at 64° to its shortest bond (to Fe)", "isotope": "55Mn", "quadrupole_coupling_size_MHz": 15.6, "highest_NQR_line_MHz": 4.31}, "Fe1": {"Vzz_1e21_V_per_m2": 3.47, "asymmetry": 0.89}, "Fe2": {"Vzz_1e21_V_per_m2": -3.69, "asymmetry": 0.96}, "Fe3": {"Vzz_1e21_V_per_m2": 1.71, "asymmetry": 0.12}, "Fe4": {"Vzz_1e21_V_per_m2": 4.03, "asymmetry": 0.41}, "Fe5": {"Vzz_1e21_V_per_m2": 3.16, "asymmetry": 0.31}}}, "ground_state": {"method": "r²SCAN", "program": "dft", "energy_above_hull_meV_per_atom": 112, "magnetic_order": "ferrimagnetic"}, "notes_on_the_results": {"notes": ["By Löwdin's projections, Mn1's d orbitals hold 5.54 electrons, and dxy + dx²−y² − (dxz + dyz)/2 − dz² is +0.01, with z along the axis of Vzz; Mn2's d orbitals hold 5.78 electrons, and dxy + dx²−y² − (dxz + dyz)/2 − dz² is +0.05, with z along the axis of Vzz. These counts move charge from anions to cations, so they compare only between sites with like neighbours, and to about 0.03 electron. A positive imbalance makes Vzz more positive, but uneven p orbitals, which aren't counted, often outweigh it.", "At Fe1, Fe2, Fe3, Fe4 and Fe5, a coarser mesh of k-points may change the gradient by up to a quarter, or by 0.04 × 10²¹ V/m² where it is small.", "Where the asymmetry is near 1, Vzz's sign and axis say little."]}, "run_times": {"this_property": ["r²SCAN single point with electric field gradients, 2 runs (14 atoms, spin-polarised): 2.5 min (540 k-points) and 5.1 min (1,170 k-points) on 16 vCPUs (AMD EPYC).", "r²SCAN single point (14 atoms, 540 k-points, spin-polarised): 3.3 min on 16 vCPUs (AMD EPYC).", "Together these used 2.9 vCPU-hours."]}}